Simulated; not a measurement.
{"formula": "NbRuAs", "space_group": "Pnma", "property": "electric field gradients and quadrupole couplings", "method": {"name": "r²SCAN", "program": "dft", "known_error": "In our tests on 74 crystals, 83 quadrupole couplings of various elements lay typically 10% from the measured ones, and within 25% four times in five, though small ones can be far off."}, "notes": ["The gradients are for atoms at rest. Vzz is the tensor's principal value of largest size. A coupling is the size of eQVzz/h, for the isotope's tabulated quadrupole moment Q (Stone, IAEA, INDC(NDS)-0833, 2021)."], "caution": "Some of these results are doubtful; see the notes after them.", "structure": {"cell": {"a": 6.468, "b": 3.867, "c": 7.345}, "sites": [["Nb", "4c", 0.0245, 0.25, 0.1763], ["Ru", "4c", 0.1434, 0.25, 0.5616], ["As", "4c", 0.2647, 0.25, 0.8765]], "relaxed_in": "r²SCAN", "starting_structure": "a calculated one from the Open Quantum Materials Database"}, "values": {"sites": {"Nb": {"Vzz_1e21_V_per_m2": -5.93, "asymmetry": 0.36, "isotope": "93Nb", "quadrupole_coupling_size_MHz": 45.9, "highest_NQR_line_MHz": 7.57}, "Ru": {"Vzz_1e21_V_per_m2": -1.16, "asymmetry": 0.39, "isotope": "101Ru", "quadrupole_coupling_size_MHz": 12.9, "highest_NQR_line_MHz": 3.75}, "As": {"Vzz_1e21_V_per_m2": 1.69, "asymmetry": 0.59, "Vzz_axis": "at 83° to its shortest bond (to Ru)", "isotope": "75As", "quadrupole_coupling_size_MHz": 12.7, "highest_NQR_line_MHz": 6.71}}}, "ground_state": {"method": "r²SCAN", "program": "dft", "energy_above_hull_meV_per_atom": 45, "magnetic_order": "none"}, "notes_on_the_results": {"notes": ["By Löwdin's projections, As's p orbital along the axis of Vzz holds 1.19 electrons, and the two across it 1.19 each on average. These counts move charge from anions to cations, so they compare only between sites with like neighbours, and to about 0.03 electron. In our tests an imbalance of under 0.2 electron followed the gradient poorly.", "At Nb and Ru, a coarser mesh of k-points may change the gradient by up to a quarter, or by 0.04 × 10²¹ V/m² where it is small.", "The remaining notes are on the crystal's structure and ground state.", "The crystal lies 45 meV per atom above another structure of this formula, one built by analogy with a form of NbRuSb, in space group F-43m."]}, "run_times": {"this_property": ["r²SCAN single point with electric field gradients (12 atoms, 1,008 k-points): 16 s on 16 vCPUs (AMD EPYC).", "r²SCAN single point with electric field gradients (12 atoms, 480 k-points): 29 s on 4 vCPUs (AMD EPYC).", "r²SCAN single point (12 atoms, 480 k-points): 48 s on 4 vCPUs (AMD EPYC).", "Together these used 9.4 vCPU-minutes."]}}